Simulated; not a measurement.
{"material": "amorphous Y₂O₃", "defect": "Ta in place of Y", "method": "These results are calculated by density functional theory, in the hybrid HSE06 unless a key names another functional. The film is modelled by 6 periodic cells, with no surface, which were chosen from 12 for a low energy and a wide gap. First the learned potential PET-MAD-S 1.6 quenched them from the melt at about 600 K/ps, with springs to keep hot anions from pairing. r²SCAN then aged each by keeping whichever of over 100 local disturbances lowered it, and r²SCAN+rVV10 relaxed it to zero stress. Plain r²SCAN then relaxed its atoms once more. Each site is a random Y atom of a cell. The film only relaxes about the defect, and isn't melted or annealed with it, so an impurity that was there during growth may be bonded otherwise. Our plane-wave PAW DFT code relaxed each charge at fixed volume and spin, first in r²SCAN (500 eV) from distorted starts and from the neighbouring charges' structures, and then in HSE06 (450 eV) from the best of those, at the k-point (¼, ¼, ¼), with Γ too for the band edges. Spin–orbit coupling and zero-point motion are left out. Charged cells have Kumagai and Oba's correction, and vertical levels that of Gake et al., both in our own code, with the film's dielectric constants from perturbation theory in r²SCAN, at Γ in one to three of its cells.", "known_error": "In our tests, mostly on vacancies, H and main-group guests in oxides and nitrides, a site's thermodynamic level in HSE06 moved by 0.05 eV in VASP at the same structures (root mean square), by 0.2 in a cell four times as large, and by 0.2 with 60% more starts, which moved a mean of six sites by 0.1. Most hardly moved, and a few by 1 eV or more. Those starts moved HSE06's vertical levels by 0.4 eV, and formation energies in both HSE06 and r²SCAN by 0.2, apart from two sites in Si₃N₄. Where we compared them, HSE06's gaps of such cells lay from about 1.5 eV under measured ones (SiO₂ and AlN) to about 1 over (Nb₂O₅), so whether a level near an edge is in a real film's gap isn't settled.", "check_against_measurements": "In HSE06, eleven vertical levels in amorphous oxides were 0.9 eV from measured absorption, photoemission and detrapping energies (root mean square), which misses our bar of 0.6, though an absorption also has the attraction that these leave out. The error in a change was 1.2 eV, against 2.1 for predicting none. HSE06's thermodynamic levels in two silicate glasses failed against redox potentials in melts: under 80% of pairs were in order, and changes were worse than predicting none. A melt compensates each charge and these cells don't, and the errors follow the defect's charge, by about 1 eV for each unit.", "definitions": "A level is the Fermi level at which two relaxed charges are equal in energy, whatever barrier lies between them. A vertical level keeps the atoms of its first charge, and has no attraction between electron and hole. Each method's edges are its own highest filled and lowest empty levels of the same cell with nothing added. They can be tail states, and they and the film's own traps can lie on the miscoordinated atoms that a fast quench leaves. U is the level at which a charge gains an electron less that at which it loses one. It is given only at sites where every carrier is on or beside the defect, and the spin on the Ta changes in both steps with no bond between anions made or broken, so its mean needn't be the difference of the mean levels. A carrier counts as spread if under about half of it lies in a sphere of 15 atoms' volume. So small a cell can't hold a shallow, hydrogen-like state. A state with no unpaired electron is spin-restricted. Each method has its own state of each charge, which is the lowest that it found, except that one with a spread carrier has to be 0.7 eV lower to count, and one with a carrier trapped elsewhere 0.5 eV. Charges that weren't tried can be lower, as the film itself can trap further carriers. A bond is any contact within 0.45 Å of the covalent radii's sum that no third atom bridges at over 80°. Formation energies have the Fermi level at the method's own valence edge, and exchange atoms with bcc Ta and hcp Y. They leave out what the glass itself gained, where undoing the defect shows a gain. If the Ta held all the change, its formal valence would be the charge plus 3. An atom's spin or share is that in its Voronoi cell.", "charges_tried": ["+2", "+1", "0", "−1"], "site": "1 of 6", "place_angstrom": [4.16, 0.7, 9.82], "bonds_of_the_Y_that_was_there_in_r2scan": "O at 2.16, O at 2.19, O at 2.24, O at 2.29, O at 2.36 Å", "the_host_cells_atoms_by_number_of_bonds_in_r2scan": {"O": {"3": 5, "4": 50, "5": 8}, "Y": {"5": 7, "6": 25, "7": 10}}, "structure_before_relaxing_made_from_the_r2scan_host": {"lattice_angstrom": [[11.447, -0.63, -0.244], [-0.638, 11.466, -0.022], [-0.244, -0.023, 11.673]], "positions_angstrom": {"O1": [-1.3, 8.05, 9.41], "O2": [4.0, 6.81, 1.07], "O3": [8.8, 2.86, 5.85], "O4": [5.78, 7.63, 10.73], "O5": [1.81, 8.59, 10.9], "O6": [0.43, 0.44, 5.36], "O7": [6.65, 5.48, 5.06], "O8": [5.07, 10.52, 9.45], "O9": [8.83, 3.55, 8.6], "O10": [-0.7, 9.16, 1.56], "O11": [3.19, 5.46, 10.07], "O12": [2.24, 10.98, 5.9], "O13": [8.28, -0.29, 6.14], "O14": [6.26, 0.09, 3.66], "O15": [3.52, 0.38, 0.17], "O16": [0.03, 3.44, 5.48], "O17": [-0.06, -0.43, 8.0], "O18": [3.64, 8.21, 5.31], "O19": [1.57, 3.21, 3.0], "O20": [1.84, 8.87, 2.62], "O21": [0.8, 0.23, 2.47], "O22": [4.72, 2.77, 2.0], "O23": [3.01, 5.08, 6.77], "O24": [7.94, 8.95, 0.89], "O25": [8.37, 0.71, 9.54], "O26": [5.53, 4.9, 7.53], "O27": [2.99, 2.26, 8.83], "O28": [9.39, 0.52, 3.33], "O29": [6.64, 1.1, 11.92], "O30": [5.51, 8.12, 3.34], "O31": [0.7, 2.22, -0.08], "O32": [1.08, 6.11, 1.84], "O33": [-0.35, 8.97, 4.67], "O34": [5.81, 2.56, 5.43], "O35": [0.27, 5.18, 10.81], "O36": [4.89, 10.85, 6.35], "O37": [9.27, 5.97, 3.02], "O38": [9.59, -0.06, 0.45], "O39": [6.35, 5.49, 1.85], "O40": [11.61, 1.63, 8.48], "O41": [9.11, 3.28, -0.02], "O42": [0.09, 5.55, 8.01], "O43": [2.23, 10.83, 8.69], "O44": [5.15, 9.82, 0.6], "O45": [5.81, 1.82, 8.56], "O46": [5.98, 4.23, 10.79], "O47": [6.59, 8.0, 6.32], "O48": [10.36, 3.0, 2.43], "O49": [-0.21, 10.53, -0.76], "O50": [1.36, 8.22, 7.58], "O51": [3.91, 5.42, 4.12], "O52": [2.92, 2.34, 5.83], "O53": [8.22, 9.22, 4.02], "O54": [7.69, 6.01, 8.68], "O55": [8.14, 9.51, 9.65], "O56": [3.49, 0.3, 3.05], "O57": [7.76, 3.11, 3.06], "O58": [9.33, 6.18, -0.13], "O59": [0.42, 6.11, 4.71], "O60": [4.09, 7.62, 8.34], "O61": [9.28, 5.51, 5.91], "O62": [2.62, 3.92, 0.46], "O63": [9.37, 8.07, 6.42], "Y64": [1.16, 10.48, 4.11], "Y65": [1.22, 10.2, 0.86], "Y66": [7.77, 1.39, 4.68], "Y67": [0.34, 4.14, 1.16], "Y68": [1.62, 0.89, 7.28], "Y69": [4.86, 6.48, 6.02], "Y70": [3.28, 9.46, 7.07], "Y71": [6.36, 11.52, 7.91], "Y72": [11.13, 6.74, 6.16], "Y73": [5.57, 5.92, 9.46], "Y74": [9.8, 5.29, 9.64], "Y75": [4.41, 0.82, 4.96], "Y76": [7.59, 4.46, 6.9], "Y77": [2.62, 1.95, 1.62], "Y78": [8.35, 4.93, 1.28], "Y79": [1.99, 4.41, 4.89], "Y80": [5.32, 0.27, 1.66], "Y81": [4.69, 4.58, 0.61], "Y82": [-2.12, 10.66, 2.46], "Y83": [8.75, 1.7, 1.48], "Y84": [0.02, 1.93, 3.84], "Y85": [0.39, 9.52, 9.13], "Y86": [10.55, 3.02, 7.24], "Y87": [8.13, 7.09, 4.72], "Y88": [9.85, 4.14, 4.25], "Y89": [2.1, 6.53, 0.02], "Y90": [10.53, 0.22, 10.05], "Y91": [3.43, 7.42, 3.22], "Y92": [7.4, 2.61, 10.11], "Y93": [9.57, 10.1, 5.76], "Y94": [6.12, 7.79, 1.3], "Y95": [7.08, 10.56, -0.57], "Y96": [2.21, 6.3, 8.28], "Y97": [4.32, 3.16, 7.29], "Y98": [1.54, 3.42, 10.1], "Y99": [4.05, 8.82, 10.4], "Y100": [8.08, 8.0, 8.1], "Y101": [6.09, 9.63, 4.83], "Y102": [5.78, 4.07, 3.63], "Y103": [9.33, 8.27, 11.15], "Y104": [-0.12, 7.55, 2.96], "Ta105": [4.16, 0.7, 9.82]}}, "gap_in_hse06_ev": 5.4, "gap_in_r2scan_ev": 4.39, "levels": [{"charges": "+2/+1", "above_valence_edge_in_hse06_ev": 4.3, "below_conduction_edge_in_hse06_ev": 1.11, "above_valence_edge_in_r2scan_ev": 3.38}, {"charges": "+1/0", "above_valence_edge_in_hse06_ev": 3.99, "below_conduction_edge_in_hse06_ev": 1.41, "above_valence_edge_in_r2scan_ev": 3.25}, {"charges": "0/−1", "above_valence_edge_in_hse06_ev": 4.43, "below_conduction_edge_in_hse06_ev": 0.97, "above_valence_edge_in_r2scan_ev": 3.65}, {"charges": "+2/0", "above_valence_edge_in_hse06_ev": 4.14, "below_conduction_edge_in_hse06_ev": 1.26, "above_valence_edge_in_r2scan_ev": 3.31}], "vertical_levels": [{"from_charge": "+2", "to_charge": "+1", "above_valence_edge_in_hse06_ev": 5.44, "below_conduction_edge_in_hse06_ev": -0.04, "notes_on_hse06": ["Here it lies within the conduction band."]}, {"from_charge": "+1", "to_charge": "+2", "above_valence_edge_in_hse06_ev": 2.7, "below_conduction_edge_in_hse06_ev": 2.71}, {"from_charge": "+1", "to_charge": "0", "above_valence_edge_in_hse06_ev": 5.37, "below_conduction_edge_in_hse06_ev": 0.04}, {"from_charge": "0", "to_charge": "+1", "above_valence_edge_in_hse06_ev": 2.89, "below_conduction_edge_in_hse06_ev": 2.52}, {"from_charge": "0", "to_charge": "−1", "above_valence_edge_in_hse06_ev": 5.47, "below_conduction_edge_in_hse06_ev": -0.07, "notes_on_hse06": ["Here it lies within the conduction band."]}, {"from_charge": "−1", "to_charge": "0", "above_valence_edge_in_hse06_ev": 3.36, "below_conduction_edge_in_hse06_ev": 2.04}], "u_by_charge_in_hse06_ev": {"+1": -0.31, "0": 0.44}, "states_in_hse06": [{"charge": "+2", "unpaired_electrons": 0, "lowest_of_the_charges_tried_at_fermi_levels": "below 4.14 eV", "formation_energy_in_r2scan_ev": -2.38, "correction_included_in_hse06_ev": 0.4, "bonds_of_the_added_Ta": "O at 1.87, O at 1.90, O at 1.97, O at 1.99, O at 2.00 Å", "unpaired_electrons_tried_in_either_method": [0], "starts": {"HSE06": 1, "r²SCAN": 11}, "largest_force_ev_per_angstrom": 0.034, "relaxed_positions_of_atoms_that_moved_over_0.15_angstrom": {"O4": [5.64, 7.54, 10.83], "O8": [4.85, 10.67, 9.57], "O10": [-0.81, 9.08, 1.47], "O15": [3.9, 0.81, -0.27], "O18": [3.51, 8.09, 5.36], "O21": [0.72, 0.09, 2.48], "O29": [6.75, 1.15, 12.01], "O30": [5.38, 8.18, 3.36], "O45": [5.65, 1.65, 8.73], "O55": [7.68, 9.54, 9.42], "Y65": [0.99, 10.1, 0.91], "Y71": [6.49, 11.26, 8.01], "Y90": [10.57, 0.38, 10.17], "Y103": [9.16, 8.3, 11.08], "Ta105": [4.15, 0.69, 9.6]}}, {"charge": "+1", "unpaired_electrons": 1, "carriers": "on or beside the defect", "formation_energy_in_r2scan_ev": 1.0, "correction_included_in_hse06_ev": 0.12, "bonds_of_the_added_Ta": "O at 1.96, O at 1.97, O at 2.00, O at 2.03, O at 2.07 Å", "atoms_with_most_spin": [{"atom": "Ta105", "spin": 0.5}], "unpaired_electrons_tried_in_either_method": [1], "starts": {"HSE06": 1, "r²SCAN": 11}, "largest_force_ev_per_angstrom": 0.029, "relaxed_positions_of_atoms_that_moved_over_0.15_angstrom": {"O4": [5.63, 7.62, 10.8], "O8": [4.92, 10.72, 9.63], "O15": [3.75, 0.32, -0.14], "O27": [3.01, 2.08, 8.73], "O32": [0.94, 6.11, 1.74], "O43": [2.29, 10.94, 8.79], "O45": [5.64, 1.7, 8.77], "O46": [6.19, 4.39, 10.89], "O55": [7.85, 9.52, 9.54], "Y71": [6.4, 11.39, 8.01], "Y90": [10.58, 0.34, 10.13], "Y98": [1.7, 3.4, 10.12], "Y99": [3.98, 8.92, 10.5]}}, {"charge": "0", "unpaired_electrons": 0, "carriers": "on or beside the defect", "lowest_of_the_charges_tried_at_fermi_levels": "above 4.14 eV and below 4.43 eV", "formation_energy_in_r2scan_ev": 4.25, "bonds_of_the_added_Ta": "O at 1.94, O at 1.96, O at 2.04, O at 2.05, O at 2.05 Å", "other_minima": [{"uncorrected_energy_over_this_in_hse06_ev": 0.08, "unpaired_electrons": 0}, {"uncorrected_energy_over_this_in_hse06_ev": 0.39, "unpaired_electrons": 2}], "unpaired_electrons_tried_in_either_method": [0, 2], "starts": {"HSE06": 3, "r²SCAN": 20}, "largest_force_ev_per_angstrom": 0.047, "relaxed_positions_of_atoms_that_moved_over_0.15_angstrom": {"O2": [3.88, 7.49, 0.97], "O4": [5.7, 7.74, 10.65], "O5": [1.93, 7.96, 10.25], "O8": [4.93, 10.66, 9.53], "O11": [3.43, 5.17, 10.03], "O15": [4.02, 2.02, -0.61], "O18": [3.83, 8.41, 5.23], "O20": [1.72, 8.85, 2.73], "O21": [0.64, 0.13, 2.62], "O22": [4.76, 2.65, 2.11], "O27": [3.03, 2.03, 8.62], "O29": [6.76, 1.18, 11.96], "O30": [5.68, 8.01, 3.33], "O31": [0.93, 2.1, -0.01], "O32": [0.89, 6.11, 1.63], "O35": [0.41, 4.99, 10.63], "O37": [9.14, 5.94, 2.91], "O39": [6.13, 5.37, 1.67], "O41": [9.27, 3.25, 0.01], "O42": [0.02, 5.67, 7.92], "O44": [5.37, 9.91, 0.73], "O45": [5.69, 1.69, 8.76], "O46": [6.38, 4.33, 10.79], "O50": [1.38, 8.28, 7.43], "O56": [3.39, 0.22, 2.82], "O60": [4.11, 7.48, 8.09], "O62": [2.68, 4.11, 0.62], "Y64": [1.04, 10.39, 4.25], "Y65": [1.02, 10.3, 1.14], "Y78": [8.24, 4.94, 1.1], "Y81": [4.87, 3.96, 0.31], "Y89": [2.29, 6.28, 0.03], "Y90": [10.61, 0.1, 9.9], "Y91": [3.51, 7.55, 3.2], "Y92": [7.58, 2.59, 10.12], "Y98": [1.81, 3.22, 10.17], "Y99": [3.9, 8.95, 10.74]}}, {"charge": "−1", "unpaired_electrons": 1, "carriers": "on or beside the defect", "lowest_of_the_charges_tried_at_fermi_levels": "above 4.43 eV", "formation_energy_in_r2scan_ev": 7.89, "correction_included_in_hse06_ev": 0.01, "bonds_of_the_added_Ta": "O at 1.94, O at 1.96, O at 2.03, O at 2.04 Å", "atoms_with_most_spin": [{"atom": "Ta105", "spin": 0.59}], "other_minima": [{"uncorrected_energy_over_this_in_hse06_ev": 0.22, "unpaired_electrons": 1}, {"uncorrected_energy_over_this_in_hse06_ev": 0.72, "unpaired_electrons": 3, "carriers": "some trapped elsewhere in the film"}], "unpaired_electrons_tried_in_either_method": [1, 3], "starts": {"HSE06": 3, "r²SCAN": 17}, "largest_force_ev_per_angstrom": 0.022, "relaxed_positions_of_atoms_that_moved_over_0.15_angstrom": {"O2": [3.9, 7.48, 0.95], "O5": [1.92, 7.91, 10.25], "O6": [0.31, 0.4, 5.45], "O8": [4.84, 10.74, 9.57], "O9": [9.03, 3.6, 8.63], "O11": [3.45, 5.14, 10.04], "O15": [4.13, 1.86, -0.41], "O17": [-0.09, -0.41, 8.16], "O18": [3.84, 8.42, 5.22], "O20": [1.72, 8.84, 2.74], "O21": [0.64, 0.14, 2.63], "O22": [4.76, 2.66, 2.18], "O27": [3.1, 2.0, 8.72], "O29": [6.8, 1.18, 11.98], "O30": [5.67, 8.04, 3.33], "O31": [0.93, 2.12, 0.03], "O32": [0.92, 6.1, 1.65], "O33": [-0.49, 8.88, 4.65], "O34": [5.68, 2.57, 5.27], "O35": [0.44, 4.98, 10.65], "O36": [4.81, 10.98, 6.33], "O37": [9.13, 5.94, 2.95], "O39": [6.14, 5.38, 1.66], "O41": [9.34, 3.27, 0.02], "O44": [5.37, 9.9, 0.68], "O45": [6.39, 2.35, 8.12], "O46": [6.41, 4.3, 10.82], "O49": [-0.12, 10.41, -0.71], "O50": [1.36, 8.26, 7.42], "O51": [3.84, 5.56, 4.12], "O56": [3.37, 0.19, 2.73], "O60": [4.1, 7.57, 8.15], "O62": [2.72, 4.08, 0.61], "Y64": [0.98, 10.36, 4.24], "Y65": [1.05, 10.32, 1.14], "Y71": [6.21, 11.73, 7.87], "Y74": [9.99, 5.31, 9.62], "Y75": [4.31, 0.83, 4.79], "Y78": [8.25, 4.91, 1.12], "Y81": [4.91, 3.9, 0.35], "Y89": [2.32, 6.25, 0.04], "Y90": [10.57, 0.03, 9.87], "Y91": [3.52, 7.57, 3.2], "Y92": [7.64, 2.62, 10.05], "Y93": [9.41, 10.14, 5.86], "Y96": [2.21, 6.39, 8.41], "Y98": [1.78, 3.21, 10.18], "Y99": [3.93, 8.86, 10.68], "Ta105": [3.88, 0.51, 9.85]}}]}